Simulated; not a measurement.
{"material": "amorphous Ho₀.₈Zr₀.₂O₁.₃₇N₀.₁₅ on GaN", "family": "amorphous insulators on GaN and silicon carbide", "design": {"channel": "GaN", "host": "Ho", "guest": "Zr", "share": 0.2, "nitrogen": 0.1}, "what": "one periodic stack of amorphous Ho₀.₈Zr₀.₂O₁.₃₇N₀.₁₅ and GaN(0001), with two interfaces", "formula": "Ga120Ho33Zr8H18N127O64", "method": "Quenched from the melt with the learned potential PET-MAD, and partly relaxed in r²SCAN (our DFT code) with the channel's inner planes held. The barriers use this stack's line-up, HSE06 edges for the channel, and dielectric-dependent PBE0 edges for the vibrating glass. The channel is two mirrored halves, whose backs are capped with hydrogen and face each other across a gap.", "check_against_measurements": {"summary": "Barriers for holes were compared with 18 photoemission values from three groups, mostly of simple oxides on GaN. A change of insulator within one group's values was 0.63 eV off, against 1.03 eV for predicting no change, but among the metal oxides alone it was hardly better than predicting no change. Barriers for electrons failed the same check (1.6 eV off, no better than no change), and oxynitrides, the interface's own dipole and the other properties are unchecked.", "properties": {"barrier for holes": {"bar": "missed, with an error in a change of 0.63 eV, where 0.5 was allowed and predicting no change gives 1.03", "least_change_taken_as_resolved": "0.65 eV"}}, "failed": {"barrier for electrons": "an error in a change of 1.63 eV, against a bar of 0.50 and 1.60 for predicting no change"}}, "caveats": ["The learned potential treated Ho as Y. DFT has Ho with its 4f shell in the core, so the edges leave out any 4f levels.", "The hybrid's gaps of these glasses can miss those of real films by about 2 eV either way. Silica's is 9.9 eV against a measured 8.9 (Afanas'ev and Stesmans, 2000), and MgO's barriers on GaN are 2.3 eV for holes and 0.1 for electrons, against a measured 1.2 and 2.8 (Supardan and colleagues, 2019)."], "caution": "Some of these results are doubtful; see the notes after them.", "quench_ps": 13.8, "barriers_ev": {"electrons": 1.345, "holes": 0.28}, "r2scan_gap_at_one_k_point_ev": 1.902, "largest_force_left_ev_angstrom": 0.032, "structure_from_learned_potential": {"lattice_angstrom": [[9.567, 5.524, 0.0], [-9.567, 5.524, 0.0], [0.0, 0.0, 45.847]], "sites_fractional": [["Ga", 0.9917, 0.5015, 0.6126], ["Ga", 0.1606, 0.8324, 0.6118], ["Ga", 0.9892, 0.9989, 0.6125], ["Ga", 0.1615, 0.3353, 0.6037], ["Ga", 0.329, 0.6717, 0.6144], ["Ga", 0.3188, 0.1645, 0.6112], ["Ga", 0.5007, 0.4981, 0.6161], ["Ga", 0.6551, 0.8309, 0.612], ["Ga", 0.4969, 0.0151, 0.6132], ["Ga", 0.6675, 0.3401, 0.6107], ["Ga", 0.833, 0.6722, 0.6117], ["Ga", 0.8224, 0.1584, 0.6107], ["N", 0.1616, 0.6641, 0.5985], ["N", 0.3258, 0.002, 0.5979], ["N", 0.1548, 0.1653, 0.5967], ["N", 0.3336, 0.5035, 0.6006], ["N", 0.4902, 0.8401, 0.5991], ["N", 0.4926, 0.3315, 0.599], ["N", 0.6596, 0.6637, 0.5988], ["N", 0.8242, 0.9945, 0.5971], ["N", 0.6635, 0.1716, 0.5971], ["N", 0.8315, 0.5055, 0.5969], ["N", 0.9983, 0.8388, 0.5975], ["N", 0.9918, 0.3318, 0.5982], ["Ga", 0.1663, 0.6664, 0.5558], ["Ga", 0.3327, 0.9998, 0.5555], ["Ga", 0.1651, 0.1642, 0.554], ["Ga", 0.337, 0.5035, 0.5555], ["Ga", 0.4987, 0.8349, 0.5561], ["Ga", 0.4992, 0.3336, 0.5559], ["Ga", 0.6661, 0.6662, 0.556], ["Ga", 0.8324, 0.9987, 0.5551], ["Ga", 0.6654, 0.1668, 0.555], ["Ga", 0.8333, 0.5011, 0.555], ["Ga", 1.0, 0.8339, 0.5553], ["Ga", 0.9968, 0.3332, 0.5545], ["N", 0.0, 0.5, 0.5414], ["N", 0.1667, 0.8333, 0.5414], ["N", 0.0, 0.0, 0.5414], ["N", 0.1667, 0.3333, 0.5414], ["N", 0.3333, 0.6667, 0.5414], ["N", 0.3333, 0.1667, 0.5414], ["N", 0.5, 0.5, 0.5414], ["N", 0.6667, 0.8333, 0.5414], ["N", 0.5, 0.0, 0.5414], ["N", 0.6667, 0.3333, 0.5414], ["N", 0.8333, 0.6667, 0.5414], ["N", 0.8333, 0.1667, 0.5414], ["Ga", 0.0, 0.5, 0.4987], ["Ga", 0.1667, 0.8333, 0.4987], ["Ga", 0.0, 0.0, 0.4987], ["Ga", 0.1667, 0.3333, 0.4987], ["Ga", 0.3333, 0.6667, 0.4987], ["Ga", 0.3333, 0.1667, 0.4987], ["Ga", 0.5, 0.5, 0.4987], ["Ga", 0.6667, 0.8333, 0.4987], ["Ga", 0.5, 0.0, 0.4987], ["Ga", 0.6667, 0.3333, 0.4987], ["Ga", 0.8333, 0.6667, 0.4987], ["Ga", 0.8333, 0.1667, 0.4987], ["N", 0.1667, 0.6667, 0.4847], ["N", 0.3333, 1.0, 0.4847], ["N", 0.1667, 0.1667, 0.4847], ["N", 0.3333, 0.5, 0.4847], ["N", 0.5, 0.8333, 0.4847], ["N", 0.5, 0.3333, 0.4847], ["N", 0.6667, 0.6667, 0.4847], ["N", 0.8333, 1.0, 0.4847], ["N", 0.6667, 0.1667, 0.4847], ["N", 0.8333, 0.5, 0.4847], ["N", 0.0, 0.8333, 0.4847], ["N", 1.0, 0.3333, 0.4847], ["Ga", 0.1667, 0.6667, 0.442], ["Ga", 0.3333, 1.0, 0.442], ["Ga", 0.1667, 0.1667, 0.442], ["Ga", 0.3333, 0.5, 0.442], ["Ga", 0.5, 0.8333, 0.442], ["Ga", 0.5, 0.3333, 0.442], ["Ga", 0.6667, 0.6667, 0.442], ["Ga", 0.8333, 1.0, 0.442], ["Ga", 0.6667, 0.1667, 0.442], ["Ga", 0.8333, 0.5, 0.442], ["Ga", 0.0, 0.8333, 0.442], ["Ga", 1.0, 0.3333, 0.442], ["N", 0.0, 0.5, 0.4281], ["N", 0.1667, 0.8333, 0.4281], ["N", 0.0, 0.0, 0.4281], ["N", 0.1667, 0.3333, 0.4281], ["N", 0.3333, 0.6667, 0.4281], ["N", 0.3333, 0.1667, 0.4281], ["N", 0.5, 0.5, 0.4281], ["N", 0.6667, 0.8333, 0.4281], ["N", 0.5, 0.0, 0.4281], ["N", 0.6667, 0.3333, 0.4281], ["N", 0.8333, 0.6667, 0.4281], ["N", 0.8333, 0.1667, 0.4281], ["Ga", 0.0, 0.5, 0.3854], ["Ga", 0.1667, 0.8333, 0.3854], ["Ga", 0.0, 0.0, 0.3854], ["Ga", 0.1667, 0.3333, 0.3854], ["Ga", 0.3333, 0.6667, 0.3854], ["Ga", 0.3333, 0.1667, 0.3854], ["Ga", 0.5, 0.5, 0.3854], ["Ga", 0.6667, 0.8333, 0.3854], ["Ga", 0.5, 0.0, 0.3854], ["Ga", 0.6667, 0.3333, 0.3854], ["Ga", 0.8333, 0.6667, 0.3854], ["Ga", 0.8333, 0.1667, 0.3854], ["N", 0.1667, 0.6667, 0.3714], ["N", 0.3333, 1.0, 0.3714], ["N", 0.1667, 0.1667, 0.3714], ["N", 0.3333, 0.5, 0.3714], ["N", 0.5, 0.8333, 0.3714], ["N", 0.5, 0.3333, 0.3714], ["N", 0.6667, 0.6667, 0.3714], ["N", 0.8333, 1.0, 0.3714], ["N", 0.6667, 0.1667, 0.3714], ["N", 0.8333, 0.5, 0.3714], ["N", 0.0, 0.8333, 0.3714], ["N", 1.0, 0.3333, 0.3714], ["H", 0.3333, 1.0, 0.3492], ["H", 0.1667, 0.1667, 0.3492], ["H", 0.3333, 0.5, 0.3492], ["H", 0.5, 0.8333, 0.3492], ["H", 0.6667, 0.6667, 0.3492], ["H", 0.6667, 0.1667, 0.3492], ["H", 0.8333, 0.5, 0.3492], ["H", 0.0, 0.8333, 0.3492], ["H", 1.0, 0.3333, 0.3492], ["Ga", 0.0014, 0.4941, 1.0], ["Ga", 0.1692, 0.8285, 0.0019], ["Ga", 0.0054, 0.9974, 0.0009], ["Ga", 0.17, 0.3267, 0.0015], ["Ga", 0.3331, 0.6641, 0.0008], ["Ga", 0.3411, 0.1656, 0.9997], ["Ga", 0.5078, 0.4989, 0.9995], ["Ga", 0.6676, 0.8314, 0.0001], ["Ga", 0.5059, 0.0021, 0.0035], ["Ga", 0.6731, 0.3311, 0.9991], ["Ga", 0.8376, 0.662, 0.9993], ["Ga", 0.8403, 0.1652, 0.9981], ["N", 0.1668, 0.6603, 0.0146], ["N", 0.3358, 0.9976, 0.0149], ["N", 0.1726, 0.1615, 0.0146], ["N", 0.3385, 0.4986, 0.0133], ["N", 0.5009, 0.8301, 0.0144], ["N", 0.5065, 0.3322, 0.0135], ["N", 0.6717, 0.6664, 0.0135], ["N", 0.8366, 0.9979, 0.0132], ["N", 0.6767, 0.1691, 0.0143], ["N", 0.8357, 0.4968, 0.0138], ["N", 0.001, 0.8291, 0.0143], ["N", 0.0045, 0.3301, 0.0141], ["Ga", 0.1664, 0.6654, 0.057], ["Ga", 0.3332, 0.0, 0.0572], ["Ga", 0.1676, 0.1657, 0.0569], ["Ga", 0.3343, 0.4999, 0.0564], ["Ga", 0.5001, 0.8324, 0.057], ["Ga", 0.501, 0.3332, 0.0563], ["Ga", 0.6676, 0.6666, 0.0563], ["Ga", 0.8337, 0.0004, 0.0562], ["Ga", 0.6693, 0.1684, 0.0568], ["Ga", 0.8335, 0.4997, 0.0564], ["Ga", 0.9995, 0.8325, 0.0567], ["Ga", 0.0001, 0.3328, 0.0565], ["N", 0.0, 0.5, 0.0706], ["N", 0.1667, 0.8333, 0.0706], ["N", 0.0, 0.0, 0.0706], ["N", 0.1667, 0.3333, 0.0706], ["N", 0.3333, 0.6667, 0.0706], ["N", 0.3333, 0.1667, 0.0706], ["N", 0.5, 0.5, 0.0706], ["N", 0.6667, 0.8333, 0.0706], ["N", 0.5, 0.0, 0.0706], ["N", 0.6667, 0.3333, 0.0706], ["N", 0.8333, 0.6667, 0.0706], ["N", 0.8333, 0.1667, 0.0706], ["Ga", 0.0, 0.5, 0.1133], ["Ga", 0.1667, 0.8333, 0.1133], ["Ga", 0.0, 0.0, 0.1133], ["Ga", 0.1667, 0.3333, 0.1133], ["Ga", 0.3333, 0.6667, 0.1133], ["Ga", 0.3333, 0.1667, 0.1133], ["Ga", 0.5, 0.5, 0.1133], ["Ga", 0.6667, 0.8333, 0.1133], ["Ga", 0.5, 0.0, 0.1133], ["Ga", 0.6667, 0.3333, 0.1133], ["Ga", 0.8333, 0.6667, 0.1133], ["Ga", 0.8333, 0.1667, 0.1133], ["N", 0.1667, 0.6667, 0.1273], ["N", 0.3333, 1.0, 0.1273], ["N", 0.1667, 0.1667, 0.1273], ["N", 0.3333, 0.5, 0.1273], ["N", 0.5, 0.8333, 0.1273], ["N", 0.5, 0.3333, 0.1273], ["N", 0.6667, 0.6667, 0.1273], ["N", 0.8333, 1.0, 0.1273], ["N", 0.6667, 0.1667, 0.1273], ["N", 0.8333, 0.5, 0.1273], ["N", 0.0, 0.8333, 0.1273], ["N", 1.0, 0.3333, 0.1273], ["Ga", 0.1667, 0.6667, 0.1699], ["Ga", 0.3333, 1.0, 0.1699], ["Ga", 0.1667, 0.1667, 0.1699], ["Ga", 0.3333, 0.5, 0.1699], ["Ga", 0.5, 0.8333, 0.1699], ["Ga", 0.5, 0.3333, 0.1699], ["Ga", 0.6667, 0.6667, 0.1699], ["Ga", 0.8333, 1.0, 0.1699], ["Ga", 0.6667, 0.1667, 0.1699], ["Ga", 0.8333, 0.5, 0.1699], ["Ga", 0.0, 0.8333, 0.1699], ["Ga", 1.0, 0.3333, 0.1699], ["N", 0.0, 0.5, 0.1839], ["N", 0.1667, 0.8333, 0.1839], ["N", 0.0, 0.0, 0.1839], ["N", 0.1667, 0.3333, 0.1839], ["N", 0.3333, 0.6667, 0.1839], ["N", 0.3333, 0.1667, 0.1839], ["N", 0.5, 0.5, 0.1839], ["N", 0.6667, 0.8333, 0.1839], ["N", 0.5, 0.0, 0.1839], ["N", 0.6667, 0.3333, 0.1839], ["N", 0.8333, 0.6667, 0.1839], ["N", 0.8333, 0.1667, 0.1839], ["Ga", 0.0, 0.5, 0.2266], ["Ga", 0.1667, 0.8333, 0.2266], ["Ga", 0.0, 0.0, 0.2266], ["Ga", 0.1667, 0.3333, 0.2266], ["Ga", 0.3333, 0.6667, 0.2266], ["Ga", 0.3333, 0.1667, 0.2266], ["Ga", 0.5, 0.5, 0.2266], ["Ga", 0.6667, 0.8333, 0.2266], ["Ga", 0.5, 0.0, 0.2266], ["Ga", 0.6667, 0.3333, 0.2266], ["Ga", 0.8333, 0.6667, 0.2266], ["Ga", 0.8333, 0.1667, 0.2266], ["N", 0.1667, 0.6667, 0.2406], ["N", 0.3333, 1.0, 0.2406], ["N", 0.1667, 0.1667, 0.2406], ["N", 0.3333, 0.5, 0.2406], ["N", 0.5, 0.8333, 0.2406], ["N", 0.5, 0.3333, 0.2406], ["N", 0.6667, 0.6667, 0.2406], ["N", 0.8333, 1.0, 0.2406], ["N", 0.6667, 0.1667, 0.2406], ["N", 0.8333, 0.5, 0.2406], ["N", 0.0, 0.8333, 0.2406], ["N", 1.0, 0.3333, 0.2406], ["H", 0.3333, 1.0, 0.2628], ["H", 0.1667, 0.1667, 0.2628], ["H", 0.3333, 0.5, 0.2628], ["H", 0.5, 0.8333, 0.2628], ["H", 0.6667, 0.6667, 0.2628], ["H", 0.6667, 0.1667, 0.2628], ["H", 0.8333, 0.5, 0.2628], ["H", 0.0, 0.8333, 0.2628], ["H", 1.0, 0.3333, 0.2628], ["O", 0.0316, 0.3052, 0.6865], ["Ho", 0.2107, 0.4639, 0.8683], ["O", 0.6228, 0.8155, 0.6506], ["Ho", 0.3555, 0.8809, 0.6769], ["O", 0.8926, 0.3082, 0.7674], ["Ho", 0.4937, 0.6549, 0.6849], ["O", 0.4287, 0.0938, 0.8565], ["O", 0.3206, 0.6668, 0.6558], ["O", 0.8741, 0.1819, 0.9582], ["O", 0.1364, 0.027, 0.8391], ["O", 0.9269, 0.7421, 0.7779], ["O", 0.0681, 0.4543, 0.8353], ["Ho", 0.0675, 0.7369, 0.7416], ["O", 0.333, 0.6642, 0.9593], ["O", 0.4856, 0.0678, 0.6527], ["O", 0.2687, 0.3313, 0.8378], ["Ho", 0.9682, 0.9003, 0.8696], ["Ho", 0.7746, 0.9652, 0.6814], ["O", 0.8578, 0.4844, 0.9043], ["O", 0.7979, 0.4085, 0.8357], ["O", 0.189, 0.3084, 0.9622], ["Zr", 0.3247, 0.7102, 0.8031], ["N", 0.6852, 0.146, 0.9064], ["O", 0.7596, 0.1365, 0.7171], ["O", 0.1463, 0.2805, 0.7559], ["Zr", 0.4501, 0.5011, 0.809], ["O", 0.3682, 0.9602, 0.9162], ["O", 0.7416, 0.8434, 0.8533], ["Ho", 0.4932, 0.849, 0.9379], ["O", 0.8787, 0.9931, 0.9021], ["O", 0.5035, 0.8456, 0.7033], ["N", 0.2334, 0.9143, 0.7127], ["O", 0.9741, 0.478, 0.6522], ["Zr", 0.7232, 0.3078, 0.7458], ["Zr", 0.3656, 0.4141, 0.7413], ["Ho", 0.8157, 0.2901, 0.6764], ["O", 0.3689, 0.1544, 0.9598], ["O", 0.1748, 0.1216, 0.9013], ["O", 0.6601, 0.8321, 0.9594], ["Zr", 0.8716, 0.3224, 0.9287], ["O", 0.5419, 0.134, 0.754], ["Ho", 0.0216, 0.8574, 0.6796], ["Zr", 0.5264, 0.1535, 0.9334], ["O", 0.9862, 0.4802, 0.9599], ["O", 0.5243, 0.2932, 0.9023], ["O", 0.0301, 0.5376, 0.7216], ["O", 0.8619, 0.6939, 0.651], ["Ho", 0.9857, 0.5669, 0.8616], ["O", 0.9424, 0.7203, 0.8417], ["Ho", 0.193, 0.9876, 0.9355], ["Ho", 0.1114, 0.8443, 0.8082], ["Ho", 0.1624, 0.178, 0.8003], ["O", 0.5523, 0.5355, 0.7242], ["O", 0.5746, 0.4983, 0.8458], ["Ho", 0.669, 0.4891, 0.9284], ["O", 0.2416, 0.7839, 0.8341], ["O", 0.9376, 0.1098, 0.8003], ["O", 0.0153, 0.9929, 0.9599], ["Ho", 0.3304, 0.0931, 0.7432], ["O", 0.4008, 0.5114, 0.8947], ["O", 0.7233, 0.4506, 0.7691], ["N", 0.166, 0.6816, 0.778], ["O", 0.6808, 0.3236, 0.9572], ["Ho", 0.7723, 0.575, 0.8086], ["N", 0.0459, 0.3536, 0.9065], ["O", 0.1843, 0.6613, 0.8897], ["N", 0.742, 0.9164, 0.7569], ["O", 0.6806, 0.3623, 0.6507], ["O", 0.285, 0.1817, 0.6504], ["Ho", 0.1199, 0.476, 0.7562], ["O", 0.9868, 0.0275, 0.7098], ["Ho", 0.4784, 0.2535, 0.6724], ["O", 0.8349, 0.6514, 0.9585], ["O", 0.3269, 0.5417, 0.7801], ["Ho", 0.7449, 0.7202, 0.7465], ["Ho", 0.0616, 0.6556, 0.9302], ["O", 0.9825, 0.01, 0.653], ["Ho", 0.3624, 0.8776, 0.872], ["N", 0.7204, 0.1017, 0.8432], ["Ho", 0.8874, 0.2747, 0.8159], ["Ho", 0.7266, 0.5608, 0.6837], ["Ho", 0.9213, 0.1215, 0.7462], ["Ho", 0.5687, 0.9477, 0.7441], ["O", 0.1656, 0.8145, 0.9623], ["O", 0.6789, 0.3494, 0.7056], ["O", 0.3361, 0.2543, 0.7126], ["Ho", 0.8293, 0.825, 0.9368], ["O", 0.503, 0.8731, 0.7909], ["O", 0.5111, 0.4852, 0.6576], ["O", 0.7877, 0.1249, 0.6497], ["O", 0.4078, 0.6314, 0.8393], ["O", 0.7011, 0.6716, 0.9027], ["Zr", 0.5729, 0.6519, 0.8696], ["Ho", 0.3243, 0.2082, 0.8674], ["Ho", 0.0405, 0.1724, 0.9294], ["O", 0.1668, 0.829, 0.6517], ["O", 0.5159, 0.4978, 0.9589], ["Ho", 0.711, 0.8993, 0.8053], ["O", 0.0181, 0.8161, 0.9084], ["N", 0.6323, 0.6582, 0.7948], ["Ho", 0.1365, 0.527, 0.6835], ["O", 0.392, 0.3318, 0.7804], ["O", 0.8972, 0.6965, 0.7133], ["O", 0.7146, 0.758, 0.6975], ["O", 0.1848, 0.0152, 0.7774], ["Ho", 0.1374, 0.1919, 0.6828], ["Zr", 0.724, 0.0084, 0.8798], ["Ho", 0.6448, 0.2466, 0.865], ["O", 0.5314, 0.832, 0.8894], ["O", 0.5355, 0.021, 0.964], ["O", 0.2879, 0.5149, 0.7163], ["Ho", 0.3343, 0.4869, 0.9398]]}, "structure_after_r2scan": {"lattice_angstrom": [[9.567, 5.524, 0.0], [-9.567, 5.524, 0.0], [0.0, 0.0, 45.847]], "sites_fractional": [["Ga", 0.9936, 0.503, 0.6128], ["Ga", 0.1615, 0.8342, 0.6121], ["Ga", 0.9912, 0.001, 0.613], ["Ga", 0.1629, 0.3362, 0.6047], ["Ga", 0.3304, 0.6738, 0.6145], ["Ga", 0.321, 0.1672, 0.6119], ["Ga", 0.5026, 0.5007, 0.6165], ["Ga", 0.6567, 0.8335, 0.6127], ["Ga", 0.4977, 0.0166, 0.6139], ["Ga", 0.6686, 0.3415, 0.6112], ["Ga", 0.8338, 0.6732, 0.6125], ["Ga", 0.8237, 0.1608, 0.6113], ["N", 0.163, 0.6663, 0.5986], ["N", 0.3271, 0.004, 0.5982], ["N", 0.1567, 0.1666, 0.5969], ["N", 0.3349, 0.5051, 0.6007], ["N", 0.4919, 0.8421, 0.5992], ["N", 0.4943, 0.3339, 0.5991], ["N", 0.6614, 0.6666, 0.5991], ["N", 0.826, 0.9969, 0.5976], ["N", 0.664, 0.1728, 0.5974], ["N", 0.8328, 0.507, 0.5972], ["N", 0.9987, 0.8398, 0.5978], ["N", 0.9933, 0.3331, 0.5983], ["Ga", 0.1664, 0.6668, 0.556], ["Ga", 0.3329, 0.0001, 0.5558], ["Ga", 0.1652, 0.1644, 0.5544], ["Ga", 0.3368, 0.5034, 0.5558], ["Ga", 0.499, 0.8354, 0.5564], ["Ga", 0.4995, 0.3339, 0.5562], ["Ga", 0.6663, 0.6666, 0.5564], ["Ga", 0.8325, 0.9989, 0.5555], ["Ga", 0.6653, 0.1669, 0.5553], ["Ga", 0.8334, 0.5014, 0.5553], ["Ga", 0.9998, 0.834, 0.5557], ["Ga", 0.997, 0.3333, 0.5549], ["N", 0.0, 0.5, 0.5414], ["N", 0.1667, 0.8333, 0.5414], ["N", 0.0, 0.0, 0.5414], ["N", 0.1667, 0.3333, 0.5414], ["N", 0.3333, 0.6667, 0.5414], ["N", 0.3333, 0.1667, 0.5414], ["N", 0.5, 0.5, 0.5414], ["N", 0.6667, 0.8333, 0.5414], ["N", 0.5, 0.0, 0.5414], ["N", 0.6667, 0.3333, 0.5414], ["N", 0.8333, 0.6667, 0.5414], ["N", 0.8333, 0.1667, 0.5414], ["Ga", 0.0, 0.5, 0.4987], ["Ga", 0.1667, 0.8333, 0.4987], ["Ga", 0.0, 0.0, 0.4987], ["Ga", 0.1667, 0.3333, 0.4987], ["Ga", 0.3333, 0.6667, 0.4987], ["Ga", 0.3333, 0.1667, 0.4987], ["Ga", 0.5, 0.5, 0.4987], ["Ga", 0.6667, 0.8333, 0.4987], ["Ga", 0.5, 0.0, 0.4987], ["Ga", 0.6667, 0.3333, 0.4987], ["Ga", 0.8333, 0.6667, 0.4987], ["Ga", 0.8333, 0.1667, 0.4987], ["N", 0.1667, 0.6667, 0.4847], ["N", 0.3333, 1.0, 0.4847], ["N", 0.1667, 0.1667, 0.4847], ["N", 0.3333, 0.5, 0.4847], ["N", 0.5, 0.8333, 0.4847], ["N", 0.5, 0.3333, 0.4847], ["N", 0.6667, 0.6667, 0.4847], ["N", 0.8333, 1.0, 0.4847], ["N", 0.6667, 0.1667, 0.4847], ["N", 0.8333, 0.5, 0.4847], ["N", 0.0, 0.8333, 0.4847], ["N", 1.0, 0.3333, 0.4847], ["Ga", 0.1667, 0.6667, 0.442], ["Ga", 0.3333, 1.0, 0.442], ["Ga", 0.1667, 0.1667, 0.442], ["Ga", 0.3333, 0.5, 0.442], ["Ga", 0.5, 0.8333, 0.442], ["Ga", 0.5, 0.3333, 0.442], ["Ga", 0.6667, 0.6667, 0.442], ["Ga", 0.8333, 1.0, 0.442], ["Ga", 0.6667, 0.1667, 0.442], ["Ga", 0.8333, 0.5, 0.442], ["Ga", 0.0, 0.8333, 0.442], ["Ga", 1.0, 0.3333, 0.442], ["N", 0.0, 0.5, 0.4281], ["N", 0.1667, 0.8333, 0.4281], ["N", 0.0, 0.0, 0.4281], ["N", 0.1667, 0.3333, 0.4281], ["N", 0.3333, 0.6667, 0.4281], ["N", 0.3333, 0.1667, 0.4281], ["N", 0.5, 0.5, 0.4281], ["N", 0.6667, 0.8333, 0.4281], ["N", 0.5, 0.0, 0.4281], ["N", 0.6667, 0.3333, 0.4281], ["N", 0.8333, 0.6667, 0.4281], ["N", 0.8333, 0.1667, 0.4281], ["Ga", 0.0, 0.5, 0.3854], ["Ga", 0.1667, 0.8333, 0.3854], ["Ga", 0.0, 0.0, 0.3854], ["Ga", 0.1667, 0.3333, 0.3854], ["Ga", 0.3333, 0.6667, 0.3854], ["Ga", 0.3333, 0.1667, 0.3854], ["Ga", 0.5, 0.5, 0.3854], ["Ga", 0.6667, 0.8333, 0.3854], ["Ga", 0.5, 0.0, 0.3854], ["Ga", 0.6667, 0.3333, 0.3854], ["Ga", 0.8333, 0.6667, 0.3854], ["Ga", 0.8333, 0.1667, 0.3854], ["N", 0.1667, 0.6667, 0.3714], ["N", 0.3333, 1.0, 0.3714], ["N", 0.1667, 0.1667, 0.3714], ["N", 0.3333, 0.5, 0.3714], ["N", 0.5, 0.8333, 0.3714], ["N", 0.5, 0.3333, 0.3714], ["N", 0.6667, 0.6667, 0.3714], ["N", 0.8333, 1.0, 0.3714], ["N", 0.6667, 0.1667, 0.3714], ["N", 0.8333, 0.5, 0.3714], ["N", 0.0, 0.8333, 0.3714], ["N", 1.0, 0.3333, 0.3714], ["H", 0.3333, 1.0, 0.3492], ["H", 0.1667, 0.1667, 0.3492], ["H", 0.3333, 0.5, 0.3492], ["H", 0.5, 0.8333, 0.3492], ["H", 0.6667, 0.6667, 0.3492], ["H", 0.6667, 0.1667, 0.3492], ["H", 0.8333, 0.5, 0.3492], ["H", 0.0, 0.8333, 0.3492], ["H", 1.0, 0.3333, 0.3492], ["Ga", 0.0022, 0.4937, 0.9989], ["Ga", 0.1695, 0.8279, 0.0013], ["Ga", 0.0057, 0.9972, 0.0003], ["Ga", 0.1704, 0.327, 0.0007], ["Ga", 0.3347, 0.6646, 0.0004], ["Ga", 0.3409, 0.1646, 0.9992], ["Ga", 0.5098, 0.4983, 0.9995], ["Ga", 0.6683, 0.8317, 0.9997], ["Ga", 0.5062, 0.0019, 0.0028], ["Ga", 0.6732, 0.3304, 0.9985], ["Ga", 0.8385, 0.6618, 0.9987], ["Ga", 0.841, 0.1654, 0.9975], ["N", 0.1675, 0.6598, 0.0142], ["N", 0.3361, 0.9971, 0.0147], ["N", 0.173, 0.162, 0.0141], ["N", 0.3399, 0.4983, 0.013], ["N", 0.5021, 0.8307, 0.0142], ["N", 0.5069, 0.3309, 0.0134], ["N", 0.6732, 0.6667, 0.0133], ["N", 0.8374, 0.9983, 0.013], ["N", 0.6771, 0.1686, 0.0139], ["N", 0.8367, 0.4964, 0.0133], ["N", 0.0018, 0.829, 0.014], ["N", 0.0052, 0.3301, 0.0137], ["Ga", 0.1663, 0.6652, 0.0566], ["Ga", 0.3332, 0.9999, 0.0569], ["Ga", 0.1677, 0.1659, 0.0566], ["Ga", 0.3343, 0.4998, 0.0561], ["Ga", 0.5003, 0.8327, 0.0568], ["Ga", 0.5011, 0.3328, 0.0561], ["Ga", 0.6679, 0.6669, 0.0561], ["Ga", 0.8338, 0.0005, 0.056], ["Ga", 0.6693, 0.1683, 0.0564], ["Ga", 0.8336, 0.4996, 0.056], ["Ga", 0.9995, 0.8324, 0.0565], ["Ga", 0.0002, 0.3329, 0.0562], ["N", 0.0, 0.5, 0.0706], ["N", 0.1667, 0.8333, 0.0706], ["N", 0.0, 0.0, 0.0706], ["N", 0.1667, 0.3333, 0.0706], ["N", 0.3333, 0.6667, 0.0706], ["N", 0.3333, 0.1667, 0.0706], ["N", 0.5, 0.5, 0.0706], ["N", 0.6667, 0.8333, 0.0706], ["N", 0.5, 0.0, 0.0706], ["N", 0.6667, 0.3333, 0.0706], ["N", 0.8333, 0.6667, 0.0706], ["N", 0.8333, 0.1667, 0.0706], ["Ga", 0.0, 0.5, 0.1133], ["Ga", 0.1667, 0.8333, 0.1133], ["Ga", 0.0, 0.0, 0.1133], ["Ga", 0.1667, 0.3333, 0.1133], ["Ga", 0.3333, 0.6667, 0.1133], ["Ga", 0.3333, 0.1667, 0.1133], ["Ga", 0.5, 0.5, 0.1133], ["Ga", 0.6667, 0.8333, 0.1133], ["Ga", 0.5, 0.0, 0.1133], ["Ga", 0.6667, 0.3333, 0.1133], ["Ga", 0.8333, 0.6667, 0.1133], ["Ga", 0.8333, 0.1667, 0.1133], ["N", 0.1667, 0.6667, 0.1273], ["N", 0.3333, 1.0, 0.1273], ["N", 0.1667, 0.1667, 0.1273], ["N", 0.3333, 0.5, 0.1273], ["N", 0.5, 0.8333, 0.1273], ["N", 0.5, 0.3333, 0.1273], ["N", 0.6667, 0.6667, 0.1273], ["N", 0.8333, 1.0, 0.1273], ["N", 0.6667, 0.1667, 0.1273], ["N", 0.8333, 0.5, 0.1273], ["N", 0.0, 0.8333, 0.1273], ["N", 1.0, 0.3333, 0.1273], ["Ga", 0.1667, 0.6667, 0.1699], ["Ga", 0.3333, 1.0, 0.1699], ["Ga", 0.1667, 0.1667, 0.1699], ["Ga", 0.3333, 0.5, 0.1699], ["Ga", 0.5, 0.8333, 0.1699], ["Ga", 0.5, 0.3333, 0.1699], ["Ga", 0.6667, 0.6667, 0.1699], ["Ga", 0.8333, 1.0, 0.1699], ["Ga", 0.6667, 0.1667, 0.1699], ["Ga", 0.8333, 0.5, 0.1699], ["Ga", 0.0, 0.8333, 0.1699], ["Ga", 1.0, 0.3333, 0.1699], ["N", 0.0, 0.5, 0.1839], ["N", 0.1667, 0.8333, 0.1839], ["N", 0.0, 0.0, 0.1839], ["N", 0.1667, 0.3333, 0.1839], ["N", 0.3333, 0.6667, 0.1839], ["N", 0.3333, 0.1667, 0.1839], ["N", 0.5, 0.5, 0.1839], ["N", 0.6667, 0.8333, 0.1839], ["N", 0.5, 0.0, 0.1839], ["N", 0.6667, 0.3333, 0.1839], ["N", 0.8333, 0.6667, 0.1839], ["N", 0.8333, 0.1667, 0.1839], ["Ga", 0.0, 0.5, 0.2266], ["Ga", 0.1667, 0.8333, 0.2266], ["Ga", 0.0, 0.0, 0.2266], ["Ga", 0.1667, 0.3333, 0.2266], ["Ga", 0.3333, 0.6667, 0.2266], ["Ga", 0.3333, 0.1667, 0.2266], ["Ga", 0.5, 0.5, 0.2266], ["Ga", 0.6667, 0.8333, 0.2266], ["Ga", 0.5, 0.0, 0.2266], ["Ga", 0.6667, 0.3333, 0.2266], ["Ga", 0.8333, 0.6667, 0.2266], ["Ga", 0.8333, 0.1667, 0.2266], ["N", 0.1667, 0.6667, 0.2406], ["N", 0.3333, 1.0, 0.2406], ["N", 0.1667, 0.1667, 0.2406], ["N", 0.3333, 0.5, 0.2406], ["N", 0.5, 0.8333, 0.2406], ["N", 0.5, 0.3333, 0.2406], ["N", 0.6667, 0.6667, 0.2406], ["N", 0.8333, 1.0, 0.2406], ["N", 0.6667, 0.1667, 0.2406], ["N", 0.8333, 0.5, 0.2406], ["N", 0.0, 0.8333, 0.2406], ["N", 1.0, 0.3333, 0.2406], ["H", 0.3333, 1.0, 0.2628], ["H", 0.1667, 0.1667, 0.2628], ["H", 0.3333, 0.5, 0.2628], ["H", 0.5, 0.8333, 0.2628], ["H", 0.6667, 0.6667, 0.2628], ["H", 0.6667, 0.1667, 0.2628], ["H", 0.8333, 0.5, 0.2628], ["H", 0.0, 0.8333, 0.2628], ["H", 1.0, 0.3333, 0.2628], ["O", 0.039, 0.3072, 0.6837], ["Ho", 0.2068, 0.4591, 0.8683], ["O", 0.6276, 0.8248, 0.6513], ["Ho", 0.3492, 0.8816, 0.6776], ["O", 0.8962, 0.3107, 0.7668], ["Ho", 0.4988, 0.6651, 0.6854], ["O", 0.4272, 0.0891, 0.8563], ["O", 0.3235, 0.6719, 0.6556], ["O", 0.8734, 0.1803, 0.9575], ["O", 0.1342, 0.0274, 0.839], ["O", 0.9261, 0.743, 0.7778], ["O", 0.0717, 0.4589, 0.8344], ["Ho", 0.0654, 0.7374, 0.7413], ["O", 0.3408, 0.6657, 0.9592], ["O", 0.4796, 0.0675, 0.6533], ["O", 0.2679, 0.3299, 0.8385], ["Ho", 0.9653, 0.8989, 0.8694], ["Ho", 0.7834, 0.9754, 0.6818], ["O", 0.8599, 0.4863, 0.9041], ["O", 0.7997, 0.4116, 0.8359], ["O", 0.1869, 0.3134, 0.9611], ["Zr", 0.3194, 0.7088, 0.8035], ["N", 0.6813, 0.1465, 0.906], ["O", 0.7642, 0.1398, 0.7167], ["O", 0.1487, 0.2817, 0.7546], ["Zr", 0.4514, 0.5052, 0.8093], ["O", 0.3649, 0.9594, 0.9154], ["O", 0.7425, 0.845, 0.853], ["Ho", 0.4945, 0.85, 0.9372], ["O", 0.8771, 0.9891, 0.9024], ["O", 0.492, 0.8432, 0.7046], ["N", 0.2268, 0.9172, 0.7125], ["O", 0.9787, 0.4808, 0.6521], ["Zr", 0.7227, 0.3066, 0.7459], ["Zr", 0.3696, 0.4193, 0.7418], ["Ho", 0.8216, 0.2981, 0.6769], ["O", 0.3631, 0.1521, 0.9593], ["O", 0.1729, 0.1189, 0.9011], ["O", 0.6602, 0.8324, 0.9589], ["Zr", 0.8702, 0.3197, 0.9274], ["O", 0.5382, 0.1324, 0.7522], ["Ho", 0.0166, 0.8568, 0.6801], ["Zr", 0.5229, 0.1535, 0.9326], ["O", 0.9896, 0.4796, 0.9588], ["O", 0.5241, 0.2937, 0.9016], ["O", 0.0363, 0.5421, 0.7204], ["O", 0.858, 0.6938, 0.6517], ["Ho", 0.9882, 0.57, 0.8607], ["O", 0.9423, 0.722, 0.8412], ["Ho", 0.1901, 0.9847, 0.9349], ["Ho", 0.1096, 0.8466, 0.8081], ["Ho", 0.1629, 0.182, 0.8002], ["O", 0.5553, 0.5418, 0.7234], ["O", 0.5783, 0.5095, 0.8453], ["Ho", 0.673, 0.4887, 0.9276], ["O", 0.2337, 0.7811, 0.8345], ["O", 0.94, 0.1168, 0.7998], ["O", 0.015, 0.9921, 0.9595], ["Ho", 0.3267, 0.0934, 0.7433], ["O", 0.3968, 0.5192, 0.8952], ["O", 0.7241, 0.4442, 0.7709], ["N", 0.1664, 0.684, 0.7771], ["O", 0.6775, 0.3223, 0.9568], ["Ho", 0.7718, 0.5784, 0.8087], ["N", 0.0292, 0.3352, 0.9027], ["O", 0.1819, 0.6573, 0.8899], ["N", 0.7405, 0.9208, 0.7574], ["O", 0.6811, 0.3615, 0.6511], ["O", 0.2902, 0.1916, 0.6508], ["Ho", 0.1221, 0.4784, 0.7554], ["O", 0.9848, 0.03, 0.7101], ["Ho", 0.4812, 0.2549, 0.6732], ["O", 0.8368, 0.6511, 0.9579], ["O", 0.3229, 0.5413, 0.7805], ["Ho", 0.7461, 0.7279, 0.7467], ["Ho", 0.0579, 0.6548, 0.9294], ["O", 0.9863, 0.0137, 0.6535], ["Ho", 0.3612, 0.8737, 0.872], ["N", 0.7242, 0.1073, 0.8429], ["Ho", 0.8898, 0.2813, 0.8154], ["Ho", 0.7225, 0.5634, 0.685], ["Ho", 0.9208, 0.1239, 0.7471], ["Ho", 0.5661, 0.9479, 0.7446], ["O", 0.1633, 0.8124, 0.9617], ["O", 0.683, 0.3549, 0.7059], ["O", 0.3418, 0.2573, 0.713], ["Ho", 0.8282, 0.8239, 0.9364], ["O", 0.5001, 0.8708, 0.7911], ["O", 0.5151, 0.4929, 0.6577], ["O", 0.7871, 0.1314, 0.6501], ["O", 0.4056, 0.6326, 0.8394], ["O", 0.6976, 0.6703, 0.9032], ["Zr", 0.5714, 0.6576, 0.8701], ["Ho", 0.3175, 0.1988, 0.8667], ["Ho", 0.0396, 0.171, 0.9289], ["O", 0.1636, 0.832, 0.6519], ["O", 0.5215, 0.4964, 0.959], ["Ho", 0.7076, 0.901, 0.8053], ["O", 0.0158, 0.8149, 0.9079], ["N", 0.631, 0.6592, 0.7931], ["Ho", 0.1424, 0.5271, 0.6831], ["O", 0.3913, 0.3351, 0.781], ["O", 0.894, 0.6969, 0.7137], ["O", 0.7184, 0.7669, 0.6977], ["O", 0.1857, 0.02, 0.778], ["Ho", 0.1428, 0.1929, 0.6846], ["Zr", 0.7285, 0.0156, 0.8796], ["Ho", 0.6425, 0.2454, 0.8641], ["O", 0.5338, 0.8376, 0.889], ["O", 0.5306, 0.0182, 0.9633], ["O", 0.2896, 0.5165, 0.7162], ["Ho", 0.3445, 0.4898, 0.9404]]}, "definitions": "The barrier for holes is the channel's valence edge less the insulator's, and that for electrons is the insulator's conduction edge less the channel's. By our own rule, the glass's valence edge passes over one filled level for every 20 anions, which in oxides usually puts it 0.2 to 0.7 eV under the highest, and with nitrogen can put it further. Its conduction edge passes over up to as many empty levels that are spread over fewer than ten atoms.", "notes_on_the_results": {"known_limit": "Against 12 measured cases on GaN and SiC, ten of this method's conduction edges were within about 0.8 eV, as often high as low. MgO's was about 3 eV too low, and that of an oxide of Al and Ti 1.5 eV too high. So a change in the barrier for electrons between insulators was no better than predicting none. Where our DFT code holds a lanthanide's 4f shell in the core, it uses pslibrary's PAW files with an added f projector. That projector was set by agreement with VASP, so a repeat in VASP isn't wholly independent. "}, "run_times": ["r²SCAN and HSE06 on the channel's crystal in our DFT code (4 atoms): 11 s on 16 vCPUs (Intel Xeon).", "melt, quench and vibrations of the glass with PET-MAD, 6 runs (101 atoms): 1,975 to 2,127 s each on 4 vCPUs (AMD EPYC).", "r²SCAN relaxation of the glass in our DFT code, 6 runs (101 atoms): 141 to 811 s each on 16 vCPUs (AMD EPYC, Intel Xeon).", "levels of the glass in our DFT code, once with HSE06 and twice with dielectric-dependent PBE0, 6 runs (101 atoms): 231 to 613 s each on 16 vCPUs (AMD EPYC, Intel Xeon).", "melt and quench of the insulator on the channel with PET-MAD, 10 runs (280 atoms): 1,167 to 1,548 s each on 16 vCPUs (AMD EPYC, Intel Xeon).", "r²SCAN relaxation of the stack in our DFT code, 10 runs (370 atoms): 350 to 778 s each on 16 vCPUs (AMD EPYC, Intel Xeon)."]}